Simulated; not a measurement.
{"material": "amorphous Al₀.₈Ca₀.₂O₁.₄ on GaP", "family": "amorphous insulators on silicon, germanium and other cubic channels", "design": {"channel": "GaP", "host": "Al", "guest": "Ca", "share": 0.2, "nitrogen": 0}, "what": "one cell of amorphous Al₀.₈Ca₀.₂O₁.₄", "formula": "Al40Ca10O70", "method": "Quenched from the melt with the learned potential PET-MAD, which also gave the vibrations, and relaxed with its cell in r²SCAN (our DFT code). The gap with vibrations is from one snapshot, so its difference from the gap at rest is noisy. A gap is at Γ. It passes over one filled level for every 20 anions, and up to as many empty ones that are spread over fewer than ten atoms. Our DFT code is version 0.2.0, and VASP is version 6.6.1, in our patched build r10. PET-MAD gives forces in two ways, as the gradient of its energy and by a quicker direct prediction, which needn't agree with it. This cell was quenched with the gradient, and the glasses in the method's own check against measurements with the direct forces. The optical permittivity is from r²SCAN in VASP.", "check_against_measurements": {"summary": "This method failed its check, against internal photoemission from one group on 12 channels and photoemission from seven groups on silicon. Between channels, a change in the insulator's conduction edge over the channel's valence edge was 0.68 eV off (root mean square), where 0.5 was allowed and predicting no change gives 0.70. A change of insulator was 0.69 eV off for electrons, against 0.64, and 0.87 for holes, against 0.92. Without silica, both were about twice as far off as predicting no change. Against internal photoemission, the conduction edges of insulators other than silica lay 0.5 eV too low on silicon, on average, and 0.5 eV too high on germanium. Barriers for holes were 0.7 eV too high on average, and Al₂O₃'s and HfO₂'s on silicon 0.9 to 2.3 eV too high. Nine of the alloy channels weren't compared, SiGe among them. The channel's gap, which the barrier for electrons subtracts, is unchecked, as are the density, the permittivity and the bonds.", "properties": {}}, "caveats": ["By our own rule, a cell is partly crystallised if its cations' strongest Bragg peak is over half a perfect crystal's. Glassy ones have 0.15 to 0.4 of it, and some lie between.", "The hybrid's gaps of these glasses can miss those of real films by about 2 eV either way. Silica's is 9.9 eV against a measured 8.9 (Afanas'ev and Stesmans, 2000)."], "quench_ps": 13.8, "partly_crystallised": false, "density_g_cm3": 2.794, "optical_permittivity_zz": 2.641, "gap_ev": {"r2scan": 4.184, "hse06": 5.241, "dielectric_dependent_pbe0": 7.237, "dielectric_dependent_pbe0_with_vibrations": 6.923}, "cations": {"Al": {"anions_around": 4.1, "median_bond_angstrom": 1.767}, "Ca": {"anions_around": 5.9, "median_bond_angstrom": 2.445}}, "largest_force_left_ev_angstrom": 0.024, "structure_from_learned_potential": {"lattice_angstrom": [[11.572, 0.0, 0.0], [0.0, 11.572, 0.0], [0.0, 0.0, 11.572]], "sites_fractional": [["O", 0.4835, 0.1591, 0.7863], ["Al", 0.4973, 0.8113, 0.2277], ["O", 0.6929, 0.4156, 0.9419], ["O", 0.0259, 0.9938, 0.1948], ["Al", 0.5294, 0.5258, 0.4491], ["O", 0.9806, 0.7916, 0.9097], ["Al", 0.5881, 0.3242, 0.879], ["Ca", 0.3242, 0.5295, 0.2723], ["O", 0.6506, 0.4323, 0.4858], ["Al", 0.1173, 0.0182, 0.0774], ["O", 0.2523, 0.0838, 0.1166], ["O", 0.301, 0.092, 0.6786], ["O", 0.6516, 0.1952, 0.9348], ["Ca", 0.0405, 0.7931, 0.1993], ["O", 0.785, 0.5014, 0.6817], ["O", 0.0927, 0.1774, 0.7452], ["O", 0.5984, 0.9603, 0.9226], ["O", 0.8812, 0.0305, 0.3657], ["Al", 0.3371, 0.9962, 0.2079], ["Al", 0.7271, 0.0971, 0.5699], ["O", 0.3569, 0.9818, 0.8945], ["O", 0.1643, 0.679, 0.3045], ["O", 0.7896, 0.7896, 0.3647], ["O", 0.6892, 0.0526, 0.7163], ["O", 0.249, 0.4924, 0.8118], ["Al", 0.6848, 0.2726, 0.411], ["Al", 0.2652, 0.7842, 0.3565], ["Ca", 0.7816, 0.6083, 0.4497], ["Al", 0.3518, 0.3293, 0.4947], ["Al", 0.105, 0.4008, 0.079], ["O", 0.5887, 0.2762, 0.2933], ["Al", 0.5322, 0.0124, 0.4009], ["O", 0.9048, 0.9592, 0.7518], ["Al", 0.7519, 0.9052, 0.6957], ["Al", 0.6103, 0.581, 0.1884], ["O", 0.4618, 0.7655, 0.9161], ["O", 0.9993, 0.5627, 0.8797], ["Al", 0.923, 0.6619, 0.9627], ["O", 0.4296, 0.9025, 0.1229], ["Al", 0.1831, 0.302, 0.3195], ["O", 0.1535, 0.8735, 0.0531], ["O", 0.5232, 0.5293, 0.2978], ["O", 0.3866, 0.4845, 0.4926], ["Al", 0.8912, 0.5319, 0.197], ["O", 0.5837, 0.661, 0.5001], ["Al", 0.1467, 0.5613, 0.9013], ["O", 0.6025, 0.3352, 0.722], ["Al", 0.0439, 0.0283, 0.7246], ["O", 0.6015, 0.6148, 0.8036], ["Al", 0.3403, 0.1087, 0.8226], ["Al", 0.325, 0.363, 0.8269], ["O", 0.9349, 0.5706, 0.3359], ["O", 0.4264, 0.08, 0.3052], ["O", 0.4547, 0.3984, 0.8959], ["O", 0.9357, 0.6484, 0.1099], ["Al", 0.1386, 0.8286, 0.9126], ["Al", 0.0894, 0.7516, 0.5284], ["O", 0.2388, 0.7833, 0.5059], ["O", 0.0675, 0.772, 0.6723], ["O", 0.4781, 0.9149, 0.5034], ["O", 0.6247, 0.7338, 0.1896], ["O", 0.6431, 0.1077, 0.4445], ["Al", 0.6044, 0.0846, 0.8421], ["Ca", 0.375, 0.594, 0.9572], ["O", 0.2117, 0.2567, 0.4977], ["O", 0.0059, 0.8391, 0.438], ["O", 0.6145, 0.8258, 0.69], ["Ca", 0.6941, 0.3068, 0.1368], ["Ca", 0.0861, 0.0334, 0.3841], ["O", 0.201, 0.307, 0.1498], ["Al", 0.0809, 0.5673, 0.3754], ["Al", 0.4635, 0.9075, 0.9688], ["Al", 0.0378, 0.2166, 0.8835], ["O", 0.8903, 0.2252, 0.854], ["O", 0.0933, 0.5996, 0.5208], ["O", 0.1337, 0.9356, 0.8047], ["O", 0.7834, 0.6256, 0.9117], ["Ca", 0.8334, 0.0856, 0.9641], ["O", 0.1571, 0.4483, 0.3328], ["O", 0.2416, 0.922, 0.2988], ["Al", 0.8823, 0.0359, 0.2165], ["Al", 0.4512, 0.2301, 0.266], ["O", 0.7427, 0.5111, 0.1834], ["Al", 0.7165, 0.8452, 0.2455], ["Al", 0.4805, 0.2552, 0.6665], ["O", 0.5443, 0.57, 0.0531], ["O", 0.7545, 0.2495, 0.5619], ["O", 0.3933, 0.7306, 0.2967], ["Ca", 0.2767, 0.8966, 0.6638], ["O", 0.7875, 0.9516, 0.5548], ["O", 0.3462, 0.3275, 0.6805], ["O", 0.2102, 0.6999, 0.8852], ["O", 0.5885, 0.9136, 0.2979], ["O", 0.0985, 0.0391, 0.5803], ["O", 0.3406, 0.3121, 0.3342], ["O", 0.0559, 0.2199, 0.3132], ["O", 0.2866, 0.2299, 0.9077], ["Al", 0.5205, 0.7441, 0.7816], ["Al", 0.7499, 0.6294, 0.7571], ["Al", 0.9591, 0.814, 0.7609], ["Al", 0.5232, 0.786, 0.5641], ["O", 0.8582, 0.1725, 0.1516], ["O", 0.071, 0.3509, 0.9409], ["O", 0.4795, 0.2491, 0.5191], ["O", 0.0431, 0.0962, 0.9743], ["O", 0.8213, 0.7574, 0.7147], ["O", 0.9679, 0.4012, 0.1585], ["O", 0.809, 0.3117, 0.3296], ["Al", 0.2984, 0.2229, 0.0656], ["Al", 0.9292, 0.2736, 0.2503], ["O", 0.7985, 0.9283, 0.1525], ["O", 0.1911, 0.5243, 0.0464], ["Al", 0.7057, 0.3835, 0.6215], ["Al", 0.6462, 0.558, 0.9446], ["Al", 0.1838, 0.1649, 0.6169], ["Al", 0.8668, 0.899, 0.436], ["Ca", 0.8787, 0.4099, 0.8598], ["Ca", 0.2716, 0.589, 0.6264], ["O", 0.4163, 0.734, 0.6693], ["O", 0.4361, 0.2399, 0.1171]]}, "structure_after_r2scan": {"lattice_angstrom": [[11.572, -0.11, 0.156], [-0.11, 11.56, 0.254], [0.156, 0.254, 11.558]], "sites_fractional": [["O", 0.4811, 0.1542, 0.7795], ["Al", 0.5001, 0.8129, 0.2279], ["O", 0.6901, 0.4108, 0.9444], ["O", 0.0319, 0.9899, 0.1989], ["Al", 0.5339, 0.534, 0.4514], ["O", 0.9776, 0.7874, 0.9085], ["Al", 0.585, 0.3228, 0.8812], ["Ca", 0.3311, 0.5353, 0.2817], ["O", 0.655, 0.4417, 0.4844], ["Al", 0.1201, 0.0111, 0.0751], ["O", 0.2541, 0.0795, 0.1109], ["O", 0.2961, 0.0904, 0.6774], ["O", 0.646, 0.1903, 0.9296], ["Ca", 0.0345, 0.7881, 0.2048], ["O", 0.7858, 0.5053, 0.677], ["O", 0.0903, 0.1791, 0.7455], ["O", 0.5964, 0.957, 0.921], ["O", 0.8836, 0.0324, 0.3629], ["Al", 0.3417, 0.9997, 0.2063], ["Al", 0.725, 0.0982, 0.5649], ["O", 0.3526, 0.9747, 0.8925], ["O", 0.1632, 0.682, 0.3084], ["O", 0.7921, 0.7938, 0.3597], ["O", 0.6894, 0.0523, 0.7131], ["O", 0.2487, 0.4917, 0.8082], ["Al", 0.6749, 0.2778, 0.4109], ["Al", 0.2649, 0.7851, 0.3585], ["Ca", 0.7889, 0.6158, 0.4619], ["Al", 0.3563, 0.3343, 0.4929], ["Al", 0.1056, 0.3959, 0.0797], ["O", 0.5871, 0.2846, 0.2883], ["Al", 0.5334, 0.0134, 0.3959], ["O", 0.9009, 0.9577, 0.75], ["Al", 0.7516, 0.9059, 0.6964], ["Al", 0.6156, 0.5849, 0.1871], ["O", 0.4596, 0.7607, 0.9194], ["O", 0.0008, 0.5574, 0.8854], ["Al", 0.9228, 0.6552, 0.9643], ["O", 0.4311, 0.9043, 0.1234], ["Al", 0.1849, 0.3041, 0.3243], ["O", 0.148, 0.8664, 0.0525], ["O", 0.5281, 0.5378, 0.3016], ["O", 0.3871, 0.4904, 0.4895], ["Al", 0.8923, 0.5287, 0.2016], ["O", 0.5872, 0.6664, 0.5038], ["Al", 0.1489, 0.5623, 0.8983], ["O", 0.6028, 0.339, 0.7232], ["Al", 0.039, 0.0314, 0.726], ["O", 0.6026, 0.614, 0.8076], ["Al", 0.3366, 0.1047, 0.82], ["Al", 0.3242, 0.3628, 0.8229], ["O", 0.9339, 0.569, 0.3387], ["O", 0.4295, 0.0836, 0.3012], ["O", 0.452, 0.3971, 0.8934], ["O", 0.9384, 0.6472, 0.1113], ["Al", 0.1351, 0.8256, 0.9123], ["Al", 0.0855, 0.7454, 0.5322], ["O", 0.2362, 0.7783, 0.5087], ["O", 0.0673, 0.7636, 0.676], ["O", 0.4767, 0.9154, 0.5025], ["O", 0.6279, 0.7393, 0.1857], ["O", 0.6408, 0.1106, 0.4411], ["Al", 0.602, 0.0832, 0.8368], ["Ca", 0.3752, 0.5843, 0.9594], ["O", 0.2154, 0.262, 0.4971], ["O", 0.0006, 0.8365, 0.4461], ["O", 0.6137, 0.8268, 0.6905], ["Ca", 0.706, 0.3115, 0.1389], ["Ca", 0.0876, 0.0315, 0.3856], ["O", 0.201, 0.3023, 0.1517], ["Al", 0.0796, 0.5642, 0.3786], ["Al", 0.4594, 0.9023, 0.9674], ["Al", 0.0357, 0.212, 0.8865], ["O", 0.8891, 0.2225, 0.8589], ["O", 0.0862, 0.5939, 0.5237], ["O", 0.1266, 0.9329, 0.8004], ["O", 0.7853, 0.6195, 0.9106], ["Ca", 0.8208, 0.0796, 0.9703], ["O", 0.1585, 0.4502, 0.3336], ["O", 0.2452, 0.925, 0.3022], ["Al", 0.8909, 0.0387, 0.2138], ["Al", 0.4511, 0.2367, 0.2598], ["O", 0.7452, 0.5125, 0.1754], ["Al", 0.7184, 0.8503, 0.2412], ["Al", 0.484, 0.2604, 0.6651], ["O", 0.5445, 0.5676, 0.0574], ["O", 0.7483, 0.252, 0.5592], ["O", 0.3944, 0.7323, 0.3029], ["Ca", 0.2741, 0.8923, 0.6646], ["O", 0.7833, 0.9532, 0.5519], ["O", 0.3492, 0.3292, 0.6774], ["O", 0.2106, 0.7021, 0.881], ["O", 0.5906, 0.9164, 0.2943], ["O", 0.0931, 0.0451, 0.5802], ["O", 0.3444, 0.3184, 0.3317], ["O", 0.0558, 0.221, 0.3223], ["O", 0.2861, 0.2258, 0.9045], ["Al", 0.5189, 0.7412, 0.7844], ["Al", 0.7508, 0.628, 0.7567], ["Al", 0.9591, 0.8143, 0.76], ["Al", 0.5245, 0.788, 0.5664], ["O", 0.8663, 0.1774, 0.1531], ["O", 0.0706, 0.3424, 0.9459], ["O", 0.4888, 0.2628, 0.5166], ["O", 0.0408, 0.0856, 0.9731], ["O", 0.8214, 0.7584, 0.7115], ["O", 0.9707, 0.4019, 0.1639], ["O", 0.8053, 0.3123, 0.3283], ["Al", 0.2968, 0.2231, 0.0628], ["Al", 0.93, 0.2719, 0.2578], ["O", 0.8022, 0.939, 0.1465], ["O", 0.1929, 0.5195, 0.0415], ["Al", 0.7077, 0.3862, 0.6187], ["Al", 0.6463, 0.5532, 0.9481], ["Al", 0.1823, 0.1664, 0.6161], ["Al", 0.8645, 0.9003, 0.4363], ["Ca", 0.8806, 0.4067, 0.8598], ["Ca", 0.2711, 0.5901, 0.6241], ["O", 0.4164, 0.7309, 0.673], ["O", 0.4338, 0.2424, 0.1117]]}, "run_times": ["r²SCAN and HSE06 on the channel's crystal in our DFT code (8 atoms): 15 s on 16 vCPUs (AMD EPYC).", "melt and quench of the insulator on the channel with PET-MAD, 10 runs (244 atoms): 553 to 1,349 s each on 16 vCPUs (AMD EPYC, Intel Xeon).", "r²SCAN relaxation of the stack in our DFT code, 10 runs (244 atoms): 131 to 268 s each on 16 vCPUs (AMD EPYC, Intel Xeon).", "melt, quench and vibrations of the glass with PET-MAD, on its energy's gradient, 6 runs (120 atoms): 3,834 to 4,713 s each on 4 vCPUs (AMD EPYC, Intel Xeon).", "r²SCAN relaxation of the glass in our DFT code, 6 runs (120 atoms): 92 to 249 s each on 16 vCPUs (AMD EPYC, Intel Xeon).", "levels of the glass in our DFT code, once with HSE06 and twice with dielectric-dependent PBE0, 6 runs (120 atoms): 157 to 395 s each on 16 vCPUs (AMD EPYC, Intel Xeon)."]}